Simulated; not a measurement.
{"formula": "RaSb2F12", "space_group": "C2", "property": "band gap", "method": {"name": "HSE06, without phonons or spin–orbit coupling, but for the values that name the coupling", "program": "dft"}, "notes": ["The change that spin–orbit coupling makes to the gap is from HSE06 made self-consistent with it.", "Coordinates of k are in the reciprocal axes of the conventional cell.", "The remaining notes are on the crystal's structure and ground state.", "Nearly all the compounds of Ra from which the hull is built are copies of like elements' compounds, so a missing competing phase is likelier than usual."], "values": {"band_gap_eV": 7.46, "gap_type": "indirect, but nearly direct", "valence_top_at": "zone-boundary point k = (0, 1, 0)", "conduction_bottom_at": "Γ", "least_direct_gap_eV": 7.47, "least_direct_gap_at": "Γ", "band_gap_with_spin_orbit_eV": 7.46, "gap_type_with_spin_orbit": "direct, or nearly so", "least_direct_gap_with_spin_orbit_eV": 7.46}, "structure": {"cell": {"a": 4.987, "b": 9.894, "c": 9.735, "beta": 100.08}, "sites": [["Ra", "2a", 0, 0, 0], ["Sb", "4c", 0.0182, 0.2987, 0.7314], ["F", "4c", 0.0821, 0.4415, 0.1501], ["F", "4c", 0.1491, 0.1529, 0.6426], ["F", "4c", 0.1788, 0.9108, 0.2805], ["F", "4c", 0.2117, 0.3661, 0.4236], ["F", "4c", 0.2378, 0.2385, 0.9073], ["F", "4c", 0.244, 0.691, 0.7912]], "relaxed_in": "r²SCAN+rVV10", "starting_structure": "a guess, made by putting other elements into another crystal's structure, with its cell estimated from like compounds, by learned potentials and a fit to DFT's volumes"}, "ground_state": {"method": "r²SCAN+rVV10", "program": "dft", "energy_above_hull_meV_per_atom": 0, "band_gap_eV": 5.94, "band_gap_with_spin_orbit_eV": 5.95, "magnetic_order": "none"}, "notes_on_the_results": {"notes": ["The remaining notes are on the crystal's structure and ground state.", "The crystal's relaxation began in space group P1 with 15 atoms in the primitive cell, and ended within 0.03 Å of the higher symmetry of space group C2."], "on_the_method": {"known_error": "In our tests on 19 halides to which it gave over 6 eV, HSE06 was 2 eV narrower than the measured gap on average."}}, "run_times": {"this_property": ["HSE06 single point with band energies, 2 runs (15 atoms): 22 s (18 k-points, bands at 2 k-points) and 27 s (24 k-points, bands at 5 k-points) on 16 vCPUs (Intel Xeon).", "HSE06+SOC single point with band energies (15 atoms, 18 k-points, bands at 2 k-points): 8.3 min on 32 vCPUs (Intel Xeon).", "Together these used 4.7 vCPU-hours."]}}